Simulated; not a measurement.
{"formula": "Ta6Nb5Sb", "space_group": "Immm", "property": "Bader charges", "method": {"name": "r²SCAN, with Bader's analysis of the density", "program": "our DFT code", "known_error": "In our tests on over 100 crystals, our DFT code's and VASP's mean charges of an element differed by 0.01 e in the median, and by about 0.3 e at most, in perchlorates, where our DFT code's match a calculation with all the electrons."}, "notes": ["Sites are numbered by element in the order of the structure's list, and are given only where an element's atoms differ by 0.05 e or more.", "A Bader charge is not an oxidation state: in a salt it's usually smaller, and in an alloy it also counts how the atoms share the space.", "Our own script averages the atoms' charges, and gives any maximum of the density on a bond between two like atoms of a non-metal or metalloid to those atoms.", "Electrons between the atoms, as in an electride, count as an atom's unless the density has a maximum there.", "The values leave out spin–orbit coupling."], "structure": {"cell": {"a": 4.675, "b": 9.385, "c": 9.979}, "sites": [["Ta", "4g", 0, 0.2536, 0], ["Ta", "8l", 0, 0.2542, 0.3308], ["Nb", "2b", 0, 0.5, 0.5], ["Nb", "4i", 0, 0, 0.1664], ["Nb", "4j", 0.5, 0, 0.3273], ["Sb", "2c", 0.5, 0.5, 0]], "relaxed_in": "r²SCAN", "starting_structure": "a calculated one from the Alexandria database"}, "values": {"mean_charges_e": {"Ta": 0.01, "Nb": 0.19, "Sb": -1.02}, "charges_of_unlike_sites_e": {"Ta1": -0.03, "Ta2": 0.03, "Nb1": 0.24, "Nb2": 0.18, "Nb3": 0.19}, "mean_basin_volumes_Å3": {"Ta": 18.4, "Nb": 17.0, "Sb": 23.2}}, "ground_state": {"method": "r²SCAN", "program": "our DFT code", "energy_above_hull_meV_per_atom": 103, "magnetic_order": "none"}, "run_times": {"this_property": ["Our DFT code, r²SCAN single point with Bader charges (12 atoms, 432 k-points): 28 s on 16 vCPUs (Intel Xeon)."]}}